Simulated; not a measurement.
{"formula": "In2WO4", "space_group": "P-3m1", "property": "effective masses", "method": {"name": "r²SCAN+U without spin–orbit coupling or phonons, as the bare bands' conductivity masses, averaged over each edge's carriers at 300 K", "program": "The DFT code and BoltzTraP2 26.3.1", "known_error": "We have no test on the edges of a gap that may lie between d levels, whose masses depend strongly on the functional and the U."}, "notes": ["A carrier's mass is the harmonic mean over directions.", "The distance to the next band is the least at one k-point, among the states within 0.1 eV of the edge.", "Spin–orbit coupling on its heavy atoms can change the masses markedly.", "The remaining notes are on the crystal's structure and ground state.", "In our tests on oxides, the gap in r²SCAN with a U missed measured ones by 0.5 eV on average, and was about as often too wide as too narrow."], "caution": "The crystal's structure or ground state is in some doubt; see the notes after the results.", "values": {"electron_mass_mₑ": 1.7, "electron_masses_by_direction_mₑ": {"in the ab plane": 1.8, "along c": 1.6}, "electron_density_of_states_mass_mₑ": 4.8, "effective_density_of_conduction_states_at_300_K_per_cm3": 2.6e+20, "conduction_bottom_at": "L", "distance_to_the_next_conduction_band_eV": 0.32, "hole_mass_mₑ": 0.95, "hole_masses_by_direction_mₑ": {"in the ab plane": 1.1, "along c": 0.78}, "hole_density_of_states_mass_mₑ": 0.92, "effective_density_of_valence_states_at_300_K_per_cm3": 2.2e+19, "valence_top_at": "Γ", "distance_to_the_next_valence_band_eV": 0.63}, "structure": {"cell": {"a": 6.162, "c": 8.229}, "sites": [["In", "1a", 0, 0, 0], ["In", "1b", 0, 0, 0.5], ["In", "2d", "1/3", "2/3", 0.1839], ["W", "2d", "1/3", "2/3", 0.6731], ["O", "2d", "1/3", "2/3", 0.454], ["O", "6i", 0.1766, 0.8234, 0.7461]], "relaxed_in": "r²SCAN+U (U = 3 eV on W)", "starting_structure": "a guess, made by putting other elements into another crystal's structure, and relaxing or resizing it with learned potentials"}, "ground_state": {"method": "r²SCAN+U", "program": "dft", "energy_above_hull_meV_per_atom": 228, "magnetic_order": "none"}, "notes_on_the_results": {"notes": ["The remaining notes are on the crystal's structure and ground state.", "The lowest calculated mixture of competing phases rests on the fitted energy of W, with which that metal's compounds are usually off by 0.1 eV for each of its atoms, and seldom by over 0.3. Alloys and other metal-rich compounds of W are left out in r²SCAN+U, and one of them might lower the mixture."]}, "run_times": {"this_property": ["r²SCAN+U single point with band energies, 2 runs (14 atoms, 144 k-points): 12 s (bands at 1 k-point) and 18 s (bands at 31 k-points) on 4 vCPUs (AMD EPYC).", "r²SCAN+U single point with band energies, 4 runs (14 atoms, 144 k-points): from 12 s (bands at 259 k-points) to 23 s (bands at 320 k-points) on 16 vCPUs, summing to 66 s.", "BoltzTraP2, band interpolation and Boltzmann transport (14 atoms, 4 bands, 453 irreducible k-points): 6 s on 4 vCPUs (AMD EPYC).", "Together these used 20 vCPU-minutes."]}}